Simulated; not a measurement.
{"formula": "Hf3Ti2Sb3", "space_group": "P6_3/mcm", "property": "orbital make-up of the electronic states", "method": {"name": "r²SCAN, with Löwdin's projections of the states", "program": "our DFT code", "known_error": "In our tests on 61 crystals, our DFT code and VASP agreed within 0.05 eV on a centre and 1 point on a share nine times in ten, but another choice of orbitals often changes a share by 10 to 60% of itself, and typically moves a centre by 0.1 eV, or by 0.3 for an early metal's d and 0.7 for a metal's p."}, "notes": ["Our DFT code projects the states on free atoms' orbitals, made orthogonal by Löwdin's method, and our own script averages over energy, so counts and shares are approximate.", "A shell's centre is the mean energy of the middle 80% of its filled states, over all its element's atoms, and its marks are the means around their 10% and 90% points. Its count includes its share of the bonds, so a formally empty shell has one too.", "Energies are from the Fermi level, and states are counted down to −17 eV. A shell may have gaps between its marks, so its centre is a mean and needn't be a level. Weight in a distant band can pull a mark far out, and the centre too.", "Densities of states are of both spins, and are converged to about 5%, except beside narrow peaks and in dips. Those at the Fermi level are averaged over about 0.1 eV, so beside a steep edge they take in its tail.", "The rest of the states lies in shells that aren't named, such as most elements' outer s, or in no orbital, as between the atoms. Most metals' empty p shells aren't projected on, so their neighbours' counts and shares take in part of that weight.", "These states are calculated without spin–orbit coupling, which would split Hf 5d and Sb 5p."], "structure": {"cell": {"a": 8.219, "c": 5.516}, "sites": [["Hf", "6g", 0.238, 0, 0.25], ["Ti", "4d", "1/3", "2/3", 0], ["Sb", "6g", 0.6016, 0, 0.25]], "relaxed_in": "r²SCAN", "starting_structure": "a calculated one from the Alexandria database"}, "values": {"filled_shells": {"Hf 5d": {"electrons_per_atom": 3.3, "centre_eV": -2.4, "lower_mark_eV": -6.8, "upper_mark_eV": -0.4}, "Ti 3d": {"electrons_per_atom": 3.1, "centre_eV": -1.71, "lower_mark_eV": -5.0, "upper_mark_eV": -0.3}, "Sb 5s": {"electrons_per_atom": 1.4, "centre_eV": -10.91, "lower_mark_eV": -12.2, "upper_mark_eV": -7.4}, "Sb 5p": {"electrons_per_atom": 3.6, "centre_eV": -4.36, "lower_mark_eV": -6.6, "upper_mark_eV": -2.5}}, "states_at_the_fermi_level_per_eV_per_atom": 0.8, "mean_states_per_eV_per_atom_in_ranges_from_the_fermi_level": {"−1.5 to 0 eV": 0.65, "−0.3 to 0 eV": 0.74, "0 to 0.3 eV": 0.94, "0 to 1.5 eV": 0.79}, "shares_at_the_fermi_level_percent": {"Hf 5d": 51, "Ti 3d": 35, "Sb 5p": 4, "Sb 5s": 1, "the rest": 9}, "states_at_the_fermi_level_per_eV_per_atom_of_its_element": {"Hf 5d": 1.09, "Ti 3d": 1.12, "Sb 5s": 0.023, "Sb 5p": 0.08}}, "ground_state": {"method": "r²SCAN", "program": "our DFT code", "energy_above_hull_meV_per_atom": 29, "magnetic_order": "none"}, "notes_on_the_results": {"notes": ["Within 1.5 eV of the Fermi level the density of states, per eV and atom and averaged over about 0.1 eV, is highest (1.14) at the upper end of that range. Within 1.5 eV of the Fermi level it is lowest (0.49) at +0.90 eV."]}, "run_times": {"this_property": ["Our DFT code, r²SCAN single point with density of states (16 atoms, 175 k-points, 972-point k-mesh for the density of states): 28 s on 16 vCPUs (AMD EPYC)."]}}